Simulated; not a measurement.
{"formula": "FrAgHfTe3", "space_group": "P2_1/m", "property": "electric field gradients and quadrupole couplings", "method": {"name": "r²SCAN+rVV10", "program": "dft", "known_error": "In our tests on 74 crystals, 83 quadrupole couplings of various elements lay typically 10% from the measured ones, and within 25% four times in five, though small ones can be far off."}, "notes": ["The gradients are for atoms at rest. Vzz is the tensor's principal value of largest size. A coupling is the size of eQVzz/h, for the isotope's tabulated quadrupole moment Q (Stone, IAEA, INDC(NDS)-0833, 2021). A site's number counts its element's sites in the structure's order.", "Spin–orbit coupling is left out, which can move the gradients at and beside Hf and Te. In our tests it moved some heavy elements' by next to nothing, and Bi's in Bi₂Se₃ by over half.", "We haven't compared a gradient at Fr with measurement, so the known error doesn't cover it.", "The remaining notes are on the crystal's structure and ground state.", "Nearly all the compounds of Fr from which the hull is built are copies of like elements' compounds, so a missing competing phase is likelier than usual.", "r²SCAN+rVV10 puts Cu's and Ag's filled d levels too high, so such a compound's gap is typically 0.6 to 1.1 eV too narrow, and can close.", "With spin–orbit coupling a gap in r²SCAN+rVV10 is usually too narrow, so it needn't be nearer the real one than the gap without."], "caution": "Some of these results are doubtful; see the notes after them.", "values": {"sites": {"Fr": {"Vzz_1e21_V_per_m2": -14.2, "asymmetry": 0.61}, "Ag": {"Vzz_1e21_V_per_m2": 1.02, "asymmetry": 0.64}, "Hf": {"Vzz_1e21_V_per_m2": -11.4, "asymmetry": 0.17, "Vzz_axis": "at 18° to its shortest bond (to Te)", "isotope": "177Hf", "quadrupole_coupling_size_MHz": 928, "highest_NQR_line_MHz": 198}, "Te1": {"Vzz_1e21_V_per_m2": 12.7, "asymmetry": 0.82}, "Te2": {"Vzz_1e21_V_per_m2": -8.48, "asymmetry": 0.36}, "Te3": {"Vzz_1e21_V_per_m2": 17.8, "asymmetry": 0.53}}}, "structure": {"cell": {"a": 9.695, "b": 4.238, "c": 11.072, "beta": 114.5}, "sites": [["Fr", "2e", 0.2496, 0.25, 0.275], ["Ag", "2e", 0.0728, 0.25, 0.6002], ["Hf", "2e", 0.6929, 0.25, 0.1629], ["Te", "2e", 0.1167, 0.25, 0.8657], ["Te", "2e", 0.53, 0.25, 0.8707], ["Te", "2e", 0.751, 0.25, 0.4338]], "relaxed_in": "r²SCAN+rVV10", "starting_structure": "a guess, made by putting other elements into another crystal's structure, with its cell estimated from like compounds, by learned potentials and a fit to DFT's volumes"}, "ground_state": {"method": "r²SCAN+rVV10", "program": "dft", "energy_above_hull_meV_per_atom": 0, "magnetic_order": "none"}, "notes_on_the_results": {"notes": ["Where the asymmetry is near 1, Vzz's sign and axis say little."]}, "run_times": {"this_property": ["r²SCAN+rVV10 single point with electric field gradients (12 atoms, 120 k-points): 30 s on 16 vCPUs (Intel Xeon)."]}}